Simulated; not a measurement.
{"formula": "CdZnTeSe", "space_group": "R3m", "property": "effective masses", "method": {"name": "r²SCAN+rVV10 without spin–orbit coupling or phonons, as the bare bands' conductivity masses, averaged over each edge's carriers at 300 K", "program": "The DFT code and BoltzTraP2 26.3.1", "known_error": "In our tests against HSE06 with spin–orbit coupling, r²SCAN's mean masses were 8% off for the electrons of 12 semiconductors and 13% off for the holes of nine, which were mostly too light."}, "notes": ["A carrier's mass is the harmonic mean over directions.", "The distance to the next band is the least at one k-point, among the states within 0.1 eV of the edge.", "Spin–orbit coupling on its heavy atoms can change the masses markedly.", "Spin–orbit coupling splits a degenerate valence top, and can make the holes' density-of-states mass lighter.", "The remaining notes are on the crystal's structure and ground state.", "Without spin–orbit coupling, a narrow gap in r²SCAN+rVV10 of a compound of Sb, Te, Hg or Tl can be too wide as well as too narrow.", "With spin–orbit coupling a gap in r²SCAN+rVV10 is usually too narrow, so it needn't be nearer the real one than the gap without."], "values": {"electron_mass_mₑ": 0.12, "electron_masses_by_direction_mₑ": {"in the ab plane": 0.12, "along c": 0.11}, "electron_density_of_states_mass_mₑ": 0.11, "effective_density_of_conduction_states_at_300_K_per_cm3": 9.4e+17, "conduction_bottom_at": "Γ", "distance_to_the_next_conduction_band_eV": 1.26, "hole_mass_mₑ": 0.51, "hole_masses_by_direction_mₑ": {"in the ab plane": 0.38, "along c": 1.6}, "hole_density_of_states_mass_mₑ": 1.2, "effective_density_of_valence_states_at_300_K_per_cm3": 3.2e+19, "valence_top_at": "Γ", "distance_to_the_next_valence_band_eV": 0.0}, "structure": {"cell": {"a": 4.308, "c": 21.079}, "sites": [["Cd", "3a", 0, 0, 0], ["Zn", "3a", 0, 0, 0.4918], ["Te", "3a", 0, 0, 0.8666], ["Se", "3a", 0, 0, 0.3761]], "relaxed_in": "r²SCAN+rVV10", "starting_structure": "a calculated one from the Alexandria database"}, "ground_state": {"method": "r²SCAN+rVV10", "program": "dft", "energy_above_hull_meV_per_atom": 32, "magnetic_order": "none"}, "notes_on_the_results": {"notes": ["Two bands meet at the valence top."]}, "run_times": {"this_property": ["r²SCAN+rVV10 single point with band energies, 6 runs (4 atoms, 108 k-points): from 9 s (bands at 58 k-points) to 22 s (bands at 320 k-points) on 4 vCPUs (AMD EPYC), summing to 1.8 min.", "BoltzTraP2, band interpolation and Boltzmann transport (4 atoms, 4 bands, 688 irreducible k-points): 28 s on 4 vCPUs (AMD EPYC).", "Together these used 8.9 vCPU-minutes."]}}